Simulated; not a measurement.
{"formula": "Rb2AmCl6", "space_group": "I4/m", "property": "magnetic ordering temperature, exchange couplings and magnons", "method": {"name": "r²SCAN+rVV10 fit to collinear orders' energies, with a classical Monte Carlo", "program": "The DFT code and UppASD 6.0.2", "known_error": "Our tests had too few crystals with such spins to give its error."}, "notes": ["These values belong to the calculated collinear order, which may well not be the real one, and another order would have others.", "The couplings are from the energies of collinear orders, with the relaxed crystal held. 10 runs were made, in cells of up to 72 atoms. The k-meshes have 8 to 16 points.", "The Curie–Weiss temperature is much rougher than an ordering temperature, and can have the wrong sign where couplings compete.", "With the same couplings, quantum spins S would have mean-field and Curie–Weiss temperatures (S + 1)/S times as large as these classical ones.", "The remaining notes are on the crystal's structure and ground state.", "Nearly all the compounds of Am from which the hull is built are copies of like elements' compounds, so a missing competing phase is likelier than usual.", "A partly filled 5f shell has several states in r²SCAN, and a calculation can end in one that is up to 0.1 eV per atom above the lowest, with another gap and another ranking of the magnetic orders. An order of the 5f electrons can distort a crystal far more here than it really does: in our tests it strained a cubic one by 3.5%. In our tests against measurement, r²SCAN bound trivalent americium too weakly, by about 0.8 eV for each Am atom, and tetravalent by 0.4. So it can make americium divalent where it really isn't.", "r²SCAN puts the filled 5f levels of americium too high and the empty ones too low, so the real gap may be much wider than r²SCAN's, as it was by 1.5 to 2 eV in our tests of three dioxides.", "The ground state's band edges weren't searched for again with spin–orbit coupling, so its gap with that may be too wide. The ground state's two gaps alone don't show whether spin–orbit coupling has inverted the bands.", "With spin–orbit coupling a gap in r²SCAN+rVV10 is usually too narrow, unless the bands are inverted, so it needn't be nearer the real one than the gap without.", "r²SCAN+rVV10 can choose the wrong magnetic order, or give one to a crystal that really has none."], "caution": "Some of these results are doubtful; see the notes after them.", "structure": {"cell": {"a": 7.049, "c": 10.832}, "sites": [["Rb", "4d", 0, 0.5, 0.25], ["Am", "2a", 0, 0, 0], ["Cl", "4e", 0, 0, 0.2443], ["Cl", "8h", 0.2102, 0.2963, 0]], "relaxed_in": "r²SCAN+rVV10", "starting_structure": "a guess, made by putting other elements into another crystal's structure, with its cell estimated from like compounds, by learned potentials and a fit to DFT's volumes"}, "values": {"neel_temperature_K": null}, "ground_state": {"method": "r²SCAN+rVV10", "program": "dft", "energy_above_hull_meV_per_atom": 14, "magnetic_order": "antiferromagnetic"}, "notes_on_the_results": {"notes": ["The fit is too poor for any of the figures below to be given as a value. Such a misfit comes from couplings of more than two spins, from orbitals that are filled differently in different orders, or from longer couplings than could be fitted.", "They are fitted to E = −Σ J e·e over pairs of unit vectors, so a positive J favours parallel spins. There are 4 couplings, out to 7.4 Å, which take in those of longer bonds. Of the couplings, 3 are too small to tell from none, and taken as none. The fit misses the energies by 26 meV per spin, where those energies span 110 meV per spin. The spins are Am 5.0 μB, by the orders' net moments. Spin–orbit coupling is left out, and the functional describes the f moments of Am badly, so what follows may be far from the truth.", "The chief couplings in meV, each with the first atom's number of such neighbours and how their spins lie: Am–Am −26.5 (4 at 7.36 Å, half opposed).", "All of one atom's couplings add up to: Am 0.00 meV. In such a sum each counts as positive where it favours this order. In the model, parallel spins lie 53 meV per spin above this order, with the structure held.", "Cooled in UppASD, the model ends in a spiral or canted state, 53 meV per spin below this order. In that state the Am–Am pairs at 7.36 Å that are parallel in this order have a mean cosine of −1.00.", "In a classical Monte Carlo (UppASD) the cooled state orders at 170 K, against 410 K in mean field. That state isn't the collinear order that was calculated. In one direction its order has next to no stiffness, since its layers or chains are hardly coupled or since couplings cancel, and a lone layer or chain of such spins never quite orders. So the Monte Carlo's figure is only an estimate: the temperature at which the order spreads across the finite sample that was simulated, or across one of its layers. Whether and where the real crystal orders would depend on its anisotropy and on quantum fluctuations, which are left out. The Curie–Weiss temperature is −410 K for these classical spins.", "The remaining notes are on the crystal's structure and ground state.", "The crystal's relaxation began in space group C2/m with 9 atoms in the primitive cell, and ended within 0.03 Å of the higher symmetry of space group I4/m.", "The ground state's moments on americium are the spins alone, without the orbital moments that spin–orbit coupling brings. The real moments on americium, and their order, may be quite different, or they may vanish."]}, "run_times": {"this_property": ["r²SCAN+rVV10 single point, 9 runs (spin-polarised): from 6.5 min (36 atoms, 16 k-points) to 49 min (72 atoms, 8 k-points) on 16 vCPUs, summing to 2.9 h.", "r²SCAN+rVV10 single point (72 atoms, 8 k-points, spin-polarised): 29 min on 32 vCPUs (Intel Xeon).", "UppASD, classical Heisenberg Monte Carlo temperature scan with the model's ground state (4 spins and 8 couplings per cell, supercells of some thousands of spins): 42 s on 16 vCPUs (Intel Xeon).", "Together these used 61 vCPU-hours."]}}